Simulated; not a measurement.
{"formula": "La2MgPtO6", "space_group": "P2_1/c", "property": "surface energy and band edges", "of": {"face": "(1 1 1)", "termination": "O, with 3 O at 0.10 Å beneath it as cut"}, "method": {"name": "r²SCAN on a slab, with HSE06 for the band edges that are marked so", "program": "dft", "known_error": "In our tests on ten faces, ionisation energies were on average 0.4 eV off in HSE06 and 0.8 in r²SCAN, and up to 1.1 and 1.7 too low (MgO), and seven faces' affinities 0.3 and 0.4 eV off on average, and up to 0.9 and 1.2; the surface energy is untested."}, "notes": ["The band edges are the crystal's own, and leave out the face's states in the gap.", "The cut breaks 13.5 La–O (2.44 to 2.80 Å), 4.5 Mg–O (2.06 Å) and 4.5 Pt–O (2.02 Å) bonds per nm², for the two new faces together.", "The slab is bare and stoichiometric. A learned potential (PET-OMat) chose its cut and starting positions, from which r²SCAN relaxed it, with its middle held. A reconstruction may have been missed.", "The values leave out spin–orbit coupling.", "The remaining notes are on the crystal's structure and ground state.", "In our tests on compounds of Rh, Ir, Pd, Pt or Au with oxygen or a halogen, the gap in r²SCAN was typically 30 to 50% narrower than HSE06's, which may itself be too wide."], "structure": {"cell": {"a": 5.589, "b": 5.642, "c": 9.692, "beta": 125.23}, "sites": [["La", "4e", 0.2589, 0.0414, 0.7498], ["Mg", "2a", 0, 0, 0], ["Pt", "2d", 0.5, 0, 0.5], ["O", "4e", 0.1695, 0.0187, 0.2519], ["O", "4e", 0.2567, 0.7087, 0.0443], ["O", "4e", 0.3372, 0.2129, 0.0446]], "relaxed_in": "r²SCAN", "starting_structure": "a calculated one from the Open Quantum Materials Database", "slab": {"atoms": 120, "thickness_A": 16.8, "surface_cell": {"a": 7.94, "b": 11.21, "gamma": 90.4}}}, "values": {"surface_energy_J_per_m2": 1.52, "ionisation_energy_eV": 5.6, "electron_affinity_eV": 3.0, "ionisation_energy_hse06_eV": 6.39, "electron_affinity_hse06_eV": 2.49, "gap_at_face_eV": 0.95, "empty_surface_states_below_conduction_bottom_eV": 1.65, "tensile_surface_stress_averaged_over_directions_N_per_m": 1.4, "outer_atoms_move_out_from_slab_middle_A": {"O": -0.34}}, "ground_state": {"method": "r²SCAN", "program": "dft", "energy_above_hull_meV_per_atom": 0, "magnetic_order": "none"}, "notes_on_the_results": {"notes": ["Another cut of this face gives 1.59 J/m²."]}, "run_times": {"this_property": ["The learned potential PET-OMat, first guess at the structure, which DFT may not use (20 atoms): 8 s on 4 vCPUs (Intel Xeon).", "The learned potential PET-OMat, screening and relaxations of candidate slabs, 3 runs (at most 128 atoms): from 90 s (1 face) to 7.6 min (14 faces) on 16 vCPUs, summing to 11 min.", "r²SCAN relaxation in a fixed cell, 8 runs (cell with vacuum): from 36 s (40 atoms, 9 k-points, 7 steps) to 1.8 min (120 atoms, 6 k-points, 8 steps) on 16 vCPUs (AMD EPYC), summing to 8.7 min.", "r²SCAN single point, 19 runs: from 14 s (20 atoms, 144 k-points) to 12 min (120 atoms, 50 k-points, cell with vacuum) on 16 vCPUs (AMD EPYC), summing to 34 min.", "r²SCAN single point, 3 runs: from 23 s (20 atoms, 4×4×4 k-mesh) to 61 s (40 atoms, 9 k-points, cell with vacuum) on 4 vCPUs (AMD EPYC), summing to 2.1 min.", "r²SCAN single point with band energies, 4 runs (cell with vacuum): from 89 s (60 atoms, 16 k-points, bands at 28 k-points) to 3.4 min (120 atoms, 12 k-points, bands at 17 k-points) on 16 vCPUs (AMD EPYC), summing to 9.9 min.", "r²SCAN single point with band energies, 2 runs (20 atoms, bands at 1 k-point): 12 s (36 k-points) and 15 s (32 k-points) on 4 vCPUs (AMD EPYC).", "HSE06 single point with band energies (20 atoms, 32 k-points, bands at 1 k-point): 24 s on 16 vCPUs (AMD EPYC).", "HSE06 single point, 2 runs (80 atoms, 6 k-points, cell with vacuum): 2.6 to 2.9 h each on 32 vCPUs (AMD EPYC).", "HSE06 single point, 2 runs (40 atoms, 9 k-points, cell with vacuum): 11 to 25 min each on 16 vCPUs (AMD EPYC).", "Together these used 203 vCPU-hours.", "These runs were for 6 cuts of its faces together."]}}